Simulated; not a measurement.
{"formula": "La2NiGaSi2", "space_group": "Imm2", "property": "orbital make-up of the electronic states", "method": {"name": "r²SCAN, with Löwdin's projections of the states", "program": "our DFT code", "known_error": "In our tests on 61 crystals, our DFT code and VASP agreed within 0.05 eV on a centre and 1 point on a share nine times in ten, but another choice of orbitals often changes a share by 10 to 60% of itself, and typically moves a centre by 0.1 eV, or by 0.3 for an early metal's d and 0.7 for a metal's p."}, "notes": ["Our DFT code projects the states on free atoms' orbitals, made orthogonal by Löwdin's method, and our own script averages over energy, so counts and shares are approximate.", "A shell's centre is the mean energy of the middle 80% of its filled states, over all its element's atoms, and its marks are the means around their 10% and 90% points. Its count includes its share of the bonds, so a formally empty shell has one too.", "Energies are from the Fermi level, and states are counted down to −12 eV, or −17 for La 5d, Ga 4s, Ga 4p and Si 3p. A shell may have gaps between its marks, so its centre is a mean and needn't be a level. Weight in a distant band can pull a mark far out, and the centre too.", "Densities of states are of both spins, and are converged to about 5%, except beside narrow peaks and in dips. Those at the Fermi level are averaged over about 0.1 eV, so beside a steep edge they take in its tail.", "The rest of the states lies in shells that aren't named, such as most elements' outer s, or in no orbital, as between the atoms. Most metals' empty p shells aren't projected on, so their neighbours' counts and shares take in part of that weight.", "The d shell of La is wide enough to take in part of the neighbours' states, so its weight in the filled states and at the Fermi level can be too high.", "The f shell of La is empty in the free atom, so its count is mixed in from other states, and its weight in the filled states and at the Fermi level depends much on the projection."], "values": {"filled_shells": {"La 5d": {"electrons_per_atom": 2.2, "centre_eV": -2.26, "lower_mark_eV": -7.2, "upper_mark_eV": -0.3}, "La 4f": {"electrons_per_atom": 0.2, "centre_eV": -1.51, "lower_mark_eV": -4.7, "upper_mark_eV": -0.2}, "Ni 3d": {"electrons_per_atom": 8.9, "centre_eV": -1.77, "lower_mark_eV": -2.8, "upper_mark_eV": -0.7}, "Ga 4s": {"electrons_per_atom": 1.0, "centre_eV": -6.97, "lower_mark_eV": -9.3, "upper_mark_eV": -3.3}, "Ga 4p": {"electrons_per_atom": 2.2, "centre_eV": -3.11, "lower_mark_eV": -9.5, "upper_mark_eV": -0.5}, "Si 3p": {"electrons_per_atom": 3.0, "centre_eV": -2.49, "lower_mark_eV": -6.3, "upper_mark_eV": -0.5}}, "states_at_the_fermi_level_per_eV_per_atom": 0.49, "mean_states_per_eV_per_atom_in_ranges_from_the_fermi_level": {"−1.5 to 0 eV": 0.84, "−0.3 to 0 eV": 0.64, "0 to 0.3 eV": 0.53, "0 to 1.5 eV": 0.4}, "shares_at_the_fermi_level_percent": {"La 5d": 43, "Si 3p": 18, "Ni 3d": 17, "Ga 4p": 10, "La 4f": 4, "Ga 4s": 1, "the rest": 7}, "states_at_the_fermi_level_per_eV_per_atom_of_its_element": {"La 5d": 0.64, "La 4f": 0.064, "Ni 3d": 0.5, "Ga 4s": 0.03, "Ga 4p": 0.29, "Si 3p": 0.26}}, "structure": {"cell": {"a": 4.267, "b": 4.19, "c": 14.453}, "sites": [["La", "2a", 0, 0, 0], ["La", "2b", 0, 0.5, 0.2597], ["Ni", "2a", 0, 0, 0.4187], ["Ga", "2b", 0, 0.5, 0.6711], ["Si", "2a", 0, 0, 0.5783], ["Si", "2b", 0, 0.5, 0.8422]], "relaxed_in": "r²SCAN", "starting_structure": "a calculated one, made by putting other elements into a structure from the Materials Project or the Crystallography Open Database and relaxing it with the learned potential PET-OMat"}, "ground_state": {"method": "r²SCAN", "program": "our DFT code", "energy_above_hull_meV_per_atom": 43, "magnetic_order": "none"}, "notes_on_the_results": {"notes": ["Within 1.5 eV of the Fermi level the density of states, per eV and atom and averaged over about 0.1 eV, is highest (1.23) at the lower end of that range. Within 1.5 eV of the Fermi level it is lowest (0.12) at +1.15 eV."]}, "run_times": {"this_property": ["Our DFT code, r²SCAN single point with density of states (6 atoms, 9×9×9 k-mesh, 16×16×16 k-mesh for the density of states): 38 s on 16 vCPUs (AMD EPYC)."]}}